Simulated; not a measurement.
{"compound": "Ca(C11H21N2)2", "formula": "C22H42CaN4", "g_per_mol": 402.7, "ligands_with_charges_guessed_from_their_bond_lengths": {"C11H21N2": "CC(=CC(C)=NC(C)C)[N-]C(C)C, bound by 2 N"}, "crystal": "The start is a measured structure (at 295 K, 2004, doi:10.1021/om049566c; COD 4062716). As it's used here, it's in C2/c and is made of molecules, with 6 C22H42CaN4 in a primitive cell.", "method": "Plane-wave PAW DFT in VASP 6.6.1, at 520 eV, without spin–orbit coupling. rev-vdW-DF2 relaxed the crystal, with its cell and in its starting symmetry unless a mode at Γ proved clearly unstable, and the free molecule. r²SCAN-D4, r²SCAN+rVV10 and, in all but the dearest crystals, PBE0-D4 are single points on those structures. The compound is taken to stay this crystal and to evaporate whole: melting, other crystal forms, the loss of a ligand and decomposition weren't calculated, so a value doesn't show that it can be sublimed. Each molecule is in a cube that keeps it over 9 Å from its images, with a dipole correction. The crystal's k-mesh is 2×1×1 for its energies, in a primitive cell of 9.0×16.5×24.4 Å, and repeats over at least 10.5 Å for its relaxation. PBE0's exact exchange is cut off at 7 Å in both phases. No larger or smaller molecule was tried in the vapour. Its vibrations weren't calculated, so it has no vapour pressure, and the crystal's stability is untested.", "known_errors": ["In a check against measurements, rev-vdW-DF2 met our marks for enthalpies and temperatures, but missed our mark for changes between like compounds. They're mostly halides, carbonyls, cyclopentadienyls and β-diketonates, with no amide or alkoxide. Some vibrations, single points and gases' shapes were redone after its first scores.", "On 69 measured crystals the enthalpy's mean error was 13% in rev-vdW-DF2, 13% in r²SCAN-D4, 19% in r²SCAN+rVV10 and 11% in PBE0-D4, with biases of +8%, +3%, +17% and +3%. Part of that is the measurements', as two of one compound differ by 13% on average, in the 39 that have several. In rev-vdW-DF2 the change between 92 like pairs was off by 14 kJ/mol (81% of its mean size), with the right sign in 40 of the 53 changes of 10 kJ/mol or more.", "On 29, the kelvins at which a measured pressure is reached were off by 8%, 12%, 8% and 12%, in that order of methods, and the pressures by a mean 1.0, 1.6, 1.0 and 1.7 powers of ten. For the 16 metal-organics, hypothetical packings included, log10 of the calculated pressure over the measured one averaged +1.2, +1.9, +0.1 and +2.4, and 9 M(acac)3's entropies of sublimation were 12 to 20% too high, which r²SCAN+rVV10's high enthalpies offset.", "Hypothetical packings were off by 24% in 25 enthalpies and 15% in 6 temperatures, in rev-vdW-DF2. The worst temperature, ZrBr4's, was off by -44%.", "A second DFT program, our DFT code, repeated 44 early crystals' static energies on the same structures. It differed by a mean 1.5% in r²SCAN+rVV10, but was always lower in rev-vdW-DF2: by 4 to 7% for compounds with carbon, and by up to 18% for halides.", "In small crystals, 680 eV (six tested) or finer grids (five) moved the static energies by 0.6% at most. Another 3 Å on the least vacuum and the mesh's least repeat (eleven) moved them by up to 0.3%, or 2% in SbI3. A larger cell for the vibrations moved six crystals' entropies by up to 1.6%, and their lowest optical modes by up to 7%, but in 39 whose first cell had forces of over 0.04 eV/Å it moved the entropy by up to 6%, and in 17 of those a low mode by 10 to 58%. ", "For a random 30 early molecules of over 35 atoms, a longer search of the gas's shapes, from another seed, gained at most 0.6 kJ/mol (0.3% of the static energy). "], "spin": {"net_unpaired_electrons": "0", "about": "No other spin of the crystal's own molecule was calculated."}, "sublimation": [{"change": "Ca(C11H21N2)2, crystal → Ca(C11H21N2)2, gas", "static_energy_kJ_per_mol": {"rev-vdW-DF2": 148.7, "r²SCAN-D4": 133.6, "r²SCAN+rVV10": 153.4, "PBE0-D4": 123.9, "range": "29.5 kJ/mol, 21% of their mean size"}, "enthalpy_at_298_K_kJ_per_mol_guessed_as_2RT_less": {"rev-vdW-DF2": 143.7, "r²SCAN-D4": 128.6, "r²SCAN+rVV10": 148.5, "PBE0-D4": 119.0, "range": "29.5 kJ/mol, 22% of their mean size"}}], "parts_of_the_first_static_energy_kJ_per_mol": {"parting_the_rigid_molecules_in_rev-vdW-DF2": 153.2, "their_relaxing_in_the_gas_in_rev-vdW-DF2": -4.5, "the_D4_term_of_r²SCAN-D4": 93.7, "the_D4_term_of_PBE0-D4": 148.1}, "in_rev-vdW-DF2": {"mean_bonds_Å": {"measured": {"Ca–N": 2.354}, "relaxed_crystal": {"Ca–N": 2.362}, "gas": {"Ca–N": 2.357}}, "crystal": {"density_g_per_cm3": 1.132, "short_contacts_between_molecules_Å": {"H···H": 2.15, "C···H": 2.72, "C···C": 3.52}, "space_group": "C2/c", "hall_symbol": "-C 2yc", "cell_Å_and_degrees": [47.889, 8.996, 16.482, 90.0, 93.531, 90.0], "fractional_sites": "Ca 0.1718 0.1891 0.8068; Ca 0.0000 0.9531 0.7500; N 0.2012 0.0346 0.8905; N 0.2145 0.2836 0.7657; N 0.1416 0.3662 0.8606; N 0.1344 0.1563 0.7078; N 0.4982 0.3085 0.6307; N 0.4588 0.5635 0.6897; C 0.2430 0.1883 0.8821; C 0.1160 0.4058 0.7298; C 0.2273 0.0727 0.9156; C 0.2380 0.2821 0.8134; C 0.1242 0.4449 0.8114; C 0.1195 0.2753 0.6832; C 0.2425 0.9911 0.9862; C 0.2622 0.3842 0.7961; C 0.1119 0.5906 0.8397; C 0.1047 0.2793 0.5987; C 0.1563 0.9335 0.9258; C 0.1948 0.7608 0.8915; C 0.1966 0.5235 0.7135; C 0.1986 0.2984 0.6219; C 0.1772 0.3660 0.9731; C 0.1263 0.3576 0.0025; C 0.1602 0.9340 0.6710; C 0.1079 0.9247 0.6772; C 0.1880 0.9099 0.9307; C 0.2127 0.3818 0.6943; C 0.1477 0.4168 0.9446; C 0.1329 0.0216 0.6571; C 0.4492 0.3623 0.5918; C 0.4744 0.2809 0.5871; C 0.4423 0.4936 0.6338; C 0.4727 0.1530 0.5265; C 0.4133 0.5537 0.6101; C 0.0421 0.7080 0.6917; C 0.0393 0.8059 0.5481; C 0.4548 0.8392 0.6730; C 0.4624 0.7216 0.8107; C 0.0235 0.7255 0.6133; C 0.4487 0.7024 0.7249; H 0.2634 0.2057 0.9141; H 0.1030 0.4901 0.6981; H 0.2311 0.9995 0.0420; H 0.2634 0.0384 0.9999; H 0.2448 0.8717 0.9730; H 0.2710 0.3587 0.7375; H 0.2792 0.3724 0.8436; H 0.2559 0.5021 0.7927; H 0.1007 0.5767 0.8956; H 0.0970 0.6377 0.7933; H 0.1285 0.6734 0.8531; H 0.1201 0.2742 0.5515; H 0.0927 0.3825 0.5894; H 0.0903 0.1851 0.5878; H 0.1505 0.0393 0.9543; H 0.1474 0.9332 0.8622; H 0.1456 0.8436 0.9571; H 0.1866 0.7597 0.8275; H 0.1851 0.6676 0.9229; H 0.2175 0.7406 0.8927; H 0.1749 0.4983 0.7279; H 0.1959 0.6013 0.6617; H 0.2071 0.5805 0.7659; H 0.2101 0.1946 0.6113; H 0.1986 0.3660 0.5662; H 0.1767 0.2699 0.6324; H 0.1787 0.2435 0.9756; H 0.1830 0.4077 0.0346; H 0.1929 0.4065 0.9321; H 0.1049 0.3930 0.9836; H 0.1313 0.3980 0.0650; H 0.1266 0.2350 0.0033; H 0.1785 0.0005 0.6554; H 0.1599 0.8319 0.6340; H 0.1634 0.8982 0.7352; H 0.0881 0.9869 0.6698; H 0.1103 0.8867 0.7409; H 0.1062 0.8258 0.6377; H 0.1948 0.9050 0.9959; H 0.2336 0.4160 0.6766; H 0.1473 0.5399 0.9480; H 0.1307 0.0500 0.5917; H 0.4321 0.3202 0.5515; H 0.4516 0.1446 0.4968; H 0.4776 0.0459 0.5567; H 0.4876 0.1673 0.4787; H 0.4001 0.5616 0.6627; H 0.4025 0.4828 0.5638; H 0.4143 0.6669 0.5852; H 0.0497 0.8166 0.7158; H 0.0609 0.6416 0.6805; H 0.0309 0.6518 0.7394; H 0.0263 0.8195 0.4911; H 0.0585 0.7444 0.5346; H 0.0456 0.9182 0.5690; H 0.4775 0.8576 0.6714; H 0.4455 0.9396 0.6985; H 0.4462 0.8262 0.6099; H 0.4574 0.6286 0.8510; H 0.4554 0.8252 0.8386; H 0.4855 0.7289 0.8099; H 0.0183 0.6120 0.5910; H 0.4259 0.6985 0.7308"}, "gas": {"Ca(C11H21N2)2": {"search": "The learned potential OrbMol-v2 relaxed 48 shaken starts, with any groups turned, and no other isomer tried. DFT relaxed the shape that it has in the crystal's start, and the potential's lowest. They ended within 0.3 kJ/mol.", "ligand_atoms_at_bonding_distance": "Ca has 4 N", "dipole_D": 0.12, "structure_Å": "Ca -0.066 -0.043 -0.042; N -0.297 -2.321 0.547; N -0.091 0.327 2.278; N -1.299 1.275 -1.569; N 1.811 0.800 -1.177; C 0.382 -1.996 2.874; C 0.612 2.648 -2.237; C 0.099 -2.787 1.733; C 0.271 -0.609 3.153; C -0.770 2.346 -2.163; C 1.785 1.957 -1.836; C 0.323 -4.279 1.937; C 0.642 -0.227 4.580; C -1.672 3.395 -2.801; C 3.083 2.668 -2.195; C -2.092 -3.725 -0.438; C -0.347 -2.619 -1.877; C -1.665 1.960 3.271; C 0.045 2.667 1.567; C -3.203 0.292 -0.397; C -3.142 0.295 -2.914; C 2.995 -0.674 0.380; C 3.529 -0.739 -2.078; C -0.626 -3.273 -0.521; C -0.249 1.715 2.732; C -2.750 1.061 -1.641; C 3.103 0.155 -0.904; H 0.725 -2.580 3.728; H 0.820 3.593 -2.738; H 1.129 -4.648 1.281; H -0.576 -4.869 1.702; H 0.608 -4.493 2.973; H 1.522 0.437 4.593; H 0.883 -1.117 5.173; H -0.173 0.311 5.088; H -2.335 2.962 -3.566; H -1.079 4.185 -3.274; H -2.322 3.867 -2.045; H 3.642 2.947 -1.286; H 2.883 3.585 -2.761; H 3.749 2.033 -2.798; H -2.768 -2.868 -0.588; H -2.317 -4.477 -1.213; H -2.323 -4.161 0.544; H -0.581 -3.304 -2.707; H 0.711 -2.326 -1.971; H -0.968 -1.717 -2.029; H -2.407 1.804 2.471; H -1.773 2.993 3.642; H -1.910 1.269 4.091; H 1.056 2.503 1.158; H -0.023 3.717 1.891; H -0.683 2.538 0.745; H -2.720 -0.700 -0.333; H -4.289 0.112 -0.413; H -2.967 0.847 0.525; H -2.788 0.811 -3.818; H -4.236 0.182 -2.984; H -2.694 -0.712 -2.910; H 2.682 -0.053 1.236; H 3.963 -1.134 0.632; H 2.267 -1.499 0.270; H 4.514 -1.197 -1.887; H 3.586 -0.171 -3.018; H 2.796 -1.549 -2.222; H 0.012 -4.176 -0.461; H 0.472 1.954 3.537; H -3.295 2.024 -1.642; H 3.896 0.909 -0.740"}}}, "run_times": ["r²SCAN single point on a molecule, to choose its spin, in VASP (69 atoms): 96 s on 32 vCPUs (Intel Xeon).", "rev-vdW-DF2 relaxation of a crystal and its cell in VASP (414 atoms): 7,162 s on 32 vCPUs (AMD EPYC).", "single points on a crystal, up to r²SCAN+rVV10, in VASP (414 atoms): 1,789 s on 32 vCPUs (AMD EPYC).", "single points on a crystal, up to PBE0, in VASP (414 atoms): 11,156 s on 32 vCPUs (Intel Xeon).", "rev-vdW-DF2 single point on a molecule in its crystal's shape, in VASP, 2 runs (69 atoms): 139 to 148 s each on 32 vCPUs (AMD EPYC).", "a search of a molecule's shapes, with the learned potential OrbMol-v2 (69 atoms): 421 s on 8 vCPUs (AMD EPYC).", "rev-vdW-DF2 relaxation of a molecule in VASP, 2 runs (69 atoms): 677 to 1,035 s each on 32 vCPUs (AMD EPYC).", "single points on a molecule, up to r²SCAN+rVV10, in VASP (69 atoms): 366 s on 32 vCPUs (Intel Xeon).", "single points on a molecule, up to PBE0, in VASP (69 atoms): 341 s on 32 vCPUs (AMD EPYC)."]}